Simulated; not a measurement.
{"formula": "MnPd", "space_group": "P4/mmm", "property": "dilute substitutional solute", "of": {"solute": "Ca"}, "method": {"name": "r²SCAN supercell, relaxed in a fixed cell and corrected for its strain", "program": "dft", "known_error": "In pure non-magnetic metals, plain r²SCAN missed 22 measured heats of solution by 0.13 eV on average and up to 0.5, 32 changes of volume by 0.6 Å³ and up to 3.8, with transition metals' the worst, and 18 bindings with a vacancy by 0.07 eV and up to 0.2, and all three heats at saturation were 0.3 to 0.7 eV too high; no compound was checked; no magnet was checked in this functional."}, "notes": ["One atom of Ca took the place of one of Mn or Pd in an antiferromagnetic supercell of 64 atoms that repeats every 10.8 Å, and the atoms were relaxed in the fixed cell. Each of two unlike sites was calculated.", "The remaining notes are on the crystal's structure and ground state.", "r²SCAN can give a metal moments that are too large, or that the real one lacks, and can choose the wrong order.", "r²SCAN's large moments on Mn made several metals' volumes over 5% too large in our tests."], "caution": "The crystal's structure or ground state is in some doubt; see the notes after the results.", "structure": {"cell": {"a": 2.847, "c": 3.626}, "sites": [["Mn", "1a", 0, 0, 0], ["Pd", "1d", 0.5, 0.5, 0.5]], "relaxed_in": "r²SCAN", "starting_structure": "a calculated one from the Materials Project"}, "values": {"replaces": "Mn", "heat_of_solution_from_its_element_eV": 0.15, "chemical_potential_of_the_replaced_atom_for_that_heat_from_its_element_eV": -0.74, "heat_of_solution_at_saturation_eV": 1.14, "change_of_volume_Å3_per_solute_atom": 11.0}, "ground_state": {"method": "r²SCAN", "program": "dft", "energy_above_hull_meV_per_atom": 0, "magnetic_order": "antiferromagnetic"}, "notes_on_the_results": {"notes": ["Its heat of solution on Mn is 0.15 eV, counted from fcc Ca (space group Fm-3m). That is for the growth of the host that favours the solute most, with a chemical potential, counted from the element at 0 K, of −0.74 eV for Mn, in equilibrium with solid Mn₇Pd₉ from the Materials Project. The heat would be 2.15 eV on Pd, in the growth that favours each. So those differences needn't be site preferences. The Ca prefers the site of Mn to that of Pd by 2.74 eV where the host is grown poorest in Mn, and the site of Mn to that of Pd by 1.26 eV where it is poorest in Pd. At saturation the heat on Mn is 1.14 eV, with chemical potentials, counted from the elements at 0 K, of −0.43 eV for Ca and −0.18 eV for Mn, in equilibrium with solid CaPd (structure by analogy). That heat depends on how stable solid CaPd really is, for which only a predicted structure was used. The higher the heat at saturation, the less dissolves.", "With the Ca on Mn, relaxing moves the nearest atoms: 8 Pd by 0.07 Å outwards; 4 Mn by 0.10 Å outwards. The Ca stays on the site, and as nearest neighbours has 8 Pd at 2.78 Å and 4 Mn at 2.94 Å. By the cell's stress and the host's bulk modulus, each atom of Ca would swell the crystal by 11.0 Å³, or 75% of a mean atom's volume. For the fixed cell's strain, 0.04 eV has been taken off its energy there. For a large misfit, larger cells changed the heats by up to 0.2 eV in our three tests, and may change them by more. The Ca itself has next to no moment. The cell has a net moment of 4.41 μB.", "On Pd the Ca would change the volume by +13.7 Å³, and has 8 Mn at 2.83 Å and 4 Pd at 2.86 Å.", "No site between the atoms was calculated. Each cell was relaxed again after the Ca had been pushed 0.3 Å off its place, so that no symmetry could hold it. That gained no more than 0.02 eV. A lower form may still have been missed. Zero-point motion and the entropy of vibrations are left out.", "The remaining notes are on the crystal's structure and ground state.", "The crystal's relaxation began in space group Pm-3m with 2 atoms in the primitive cell, and didn't keep that symmetry.", "Against the structure on which the magnetic orders were first compared, the lowest one's relaxation strains the crystal by up to 15.3%."]}, "run_times": {"this_property": ["Choice of a supercell: 4 s on 16 vCPUs (AMD EPYC).", "r²SCAN single point (4 atoms, 2,304 k-points, spin-polarised): 18 s on 4 vCPUs (AMD EPYC).", "r²SCAN single point, 2 runs (4 atoms, 2,304 k-points, spin-polarised): 16 to 17 s each on 4 vCPUs (AMD EPYC).", "r²SCAN single point, 2 runs (64 atoms, 144 k-points, spin-polarised): 2.1 to 3.7 min each on 16 vCPUs (AMD EPYC).", "r²SCAN relaxation in a fixed cell, 6 runs (64 atoms, 16 k-points, spin-polarised): from 35 s (4 steps) to 3.5 min (5 steps) on 16 vCPUs (AMD EPYC), summing to 9.9 min.", "Together these used 4.3 vCPU-hours.", "Its runs, timed or not, include those on the perfect crystal, but not any shared ones behind its elements' energies and its competing phases."]}}